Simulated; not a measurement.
{"formula": "Ga2S3", "space_group": "Cc", "property": "elastic stiffness", "method": {"name": "r²SCAN, from the stresses under strains of about 1% with the atoms relaxed, at 0 K", "program": "dft", "known_error": "In our tests of r²SCAN on semiconductors and insulators without moments, the bulk modulus was typically 6% from the measured one (167 crystals), and the shear modulus 4%, mostly too high (57)."}, "notes": ["The constants are the independent ones, in Voigt's notation, with x along a and y in the plane of a and b.", "The first three moduli are a polycrystal's, as Hill's means of Reuss's and Voigt's bounds, and they give the sound speeds and the Debye temperature. The hydrostatic bulk modulus is a single crystal's, in the limit of zero pressure. The minimum conductivity is Cahill's estimate of what vibrations alone would carry in the same solid fully disordered, at high temperature, and isn't the crystal's.", "An elastically stable crystal can still have unstable vibrations.", "The remaining notes are on the crystal's structure and ground state.", "A crystal with this formula and space group has been made, but this one began from another, predicted structure, and needn't have the same arrangement of atoms.", "The gap in r²SCAN is typically 20 to 30% too narrow, by our tests."], "structure": {"cell": {"a": 6.416, "b": 11.271, "c": 6.377, "beta": 108.69}, "sites": [["Ga", "4a", 0, 0.0841, 0], ["Ga", "4a", 0.0325, 0.2531, 0.5038], ["S", "4a", 0.1381, 0.413, 0.3655], ["S", "4a", 0.1489, 0.251, 0.8872], ["S", "4a", 0.1527, 0.0795, 0.3826]], "relaxed_in": "r²SCAN", "starting_structure": "a calculated one from the Materials Project"}, "values": {"bulk_modulus_GPa": 39.5, "shear_modulus_GPa": 26.8, "young_modulus_GPa": 65.6, "poisson_ratio": 0.22, "elastically_stable": true, "elastic_constants_GPa": {"C11": 77.1, "C12": 21.5, "C13": 17.8, "C22": 67.9, "C23": 14.4, "C33": 109, "C44": 26.1, "C55": 24.8, "C66": 28.8, "C15": 8.8, "C25": -10.4, "C35": -4.0, "C46": -10.7}, "density_g_per_cm3": 3.58, "hydrostatic_bulk_modulus_GPa": 38.8, "bulk_modulus_bounds_GPa": [38.8, 40.1], "shear_modulus_bounds_GPa": [24.4, 29.3], "universal_anisotropy_index": 1.0, "bulk_over_shear_modulus": 1.47, "young_moduli_along_x_y_z_GPa": [62.1, 54.6, 102], "linear_compressibilities_along_x_y_z_per_TPa": [7.99, 11.3, 6.51], "longitudinal_sound_speed_km_per_s": 4.58, "transverse_sound_speed_km_per_s": 2.74, "mean_sound_speed_km_per_s": 3.03, "debye_temperature_K": 323, "minimum_lattice_thermal_conductivity_W_per_m_K": 0.72}, "measured": ["Measured: bulk modulus 47 GPa (powder, high-pressure X-ray diffraction).", "Measured: density 3.74 g/cm³ (α, monoclinic).", "Measured: density 3.65 g/cm³ (298 K)."], "ground_state": {"method": "r²SCAN", "program": "dft", "energy_above_hull_meV_per_atom": 0, "magnetic_order": "none"}, "run_times": {"this_property": ["r²SCAN relaxation in a fixed cell for the elastic constants, 9 runs (10 atoms, 100 k-points): from 9 s (4 steps) to 22 s (5 steps) on 16 vCPUs (AMD EPYC), summing to 2.2 min."]}}